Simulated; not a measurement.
{"formula": "SiO2", "space_group": "P6_3/mmc", "property": "point defect", "of": {"defect": "Si vacancy"}, "method": {"name": "r²SCAN supercell at one k-point, searched from several starting structures in PBEsol, corrected for its size, and set against HSE06's band edges", "program": "VASP 6.6.1, with our DFT code for the band edges and the permittivity, and pydefect 0.10.1 for the correction", "known_error": "This sort of defect wasn't checked systematically, but donors' levels deeper than 0.1 eV were 0.4 eV from measured ones on average, and anion vacancies' 0.6 eV; formation energies were 0.5 eV off for Schottky and Frenkel pairs, nearly all in halides, and a like calculation of neutral oxygen vacancies was 0.8 eV off."}, "notes": ["Each charge's spin was chosen at a k-point that splits degenerate levels, and in PBEsol unless another came close there, so a higher one may be the true one. Only the nearest neighbours are listed, so longer bonds may be left out.", "The remaining notes are on the crystal's structure and ground state.", "The gap in r²SCAN is typically 20 to 30% too narrow, by our tests."], "caution": "Some of these results are doubtful; see the notes after them.", "structure": {"cell": {"a": 5.234, "c": 8.541}, "sites": [["Si", "4f", "1/3", "2/3", 0.0624], ["O", "2c", "1/3", "2/3", 0.25], ["O", "6g", 0.5, 0, 0]], "relaxed_in": "r²SCAN", "starting_structure": "a calculated one from the Materials Project"}, "values": {"stable_charges": null, "transition_levels": null, "formation_energy_with_fermi_level_at_valence_band_top_eV": null, "formation_energy_with_fermi_level_in_mid_gap_eV": null}, "ground_state": {"method": "r²SCAN", "program": "our DFT code", "energy_above_hull_meV_per_atom": 24, "magnetic_order": "none"}, "notes_on_the_results": {"notes": ["By its imaginary polar vibration the perfect crystal would distort at 0 K, and these numbers are for the undistorted form.", "Charges from +2 to −4 were calculated, in a supercell of 48 atoms whose images lie 10.0 Å apart. There, at one mean-value k-point, away from Γ, VASP relaxed 47 defect structures with PBEsol, and then, with r²SCAN, the best at each charge that the defect held. A relaxation stops, often at its first step in the second functional, once it is predicted to gain under 4 meV more in the first or 8 meV in the second, and that gain is counted. One that runs out of steps may have up to 50 meV left. The size correction (after Kumagai and Oba) uses a static permittivity taken as 3.6 to 3.7 by axis. In our DFT code's perturbation theory with r²SCAN a polar vibration is imaginary, at 86i cm⁻¹, so the crystal has no static permittivity of its own, and that vibration is taken as real and very soft.", "The band edges are HSE06's, by our DFT code, 7.2 eV apart. Aligned by the mean electrostatic potential, HSE06's valence-band top lies 0.88 eV below r²SCAN's, and its conduction-band bottom 0.22 eV above r²SCAN's, whose gap is 6.06 eV with the supercell's settings. Unless it is said below, a deep level stays put while those edges move, so its depth changes by that edge's shift.", "The defect's levels aren't settled, since at a charge of −3 and −4 the whole cell rearranged. Started from the same rearrangement, the perfect supercell falls by 0.20 eV in PBEsol, so at the search's rough settings the crystal itself isn't stable.", "The study goes on without counting those runs of the defect, so none of the numbers below is settled. That leaves no calculated state at a charge of −3 and −4, though one there may be stable. It may lie far lower, so any formation energy below may be far too high, and any charge beyond those that were calculated is a guess. Started from the distortion around one of the defect's states, the perfect supercell falls by 0.18 eV in PBEsol, and each state's energy may hold a gain of that kind. As the Fermi level rises through the gap, the defect's charge goes from +1 to 0, then −1, then −2. (+1/0) lies 1.76 eV above the valence-band top and 5.40 eV below the conduction-band bottom. (0/−1) lies 3.59 eV above the valence-band top and 3.58 eV below the conduction-band bottom. (−1/−2) lies 5.21 eV above the valence-band top and 1.95 eV below the conduction-band bottom.", "At a charge of −2, one O atom nearby moves 1.2 Å, and then has 1 O at 1.50 Å and 1 Si at 1.71 Å, while 5 other O atoms move 0.6 to 1.2 Å. At a charge of −1, with one unpaired electron and 90% of the atoms' spin on two O, one O atom nearby moves 1.2 Å, and then has 1 O at 1.51 Å and 1 Si at 1.71 Å, while 3 other O atoms move 0.6 to 1.0 Å. At a charge of 0, with two unpaired electrons and 86% of the atoms' spin on two O, one O atom nearby moves 1.1 Å, and then has 1 O at 1.49 Å and 1 Si at 1.72 Å, while 5 other O atoms move 0.6 to 0.8 Å. At a charge of +1, with one unpaired electron and 69% of the atoms' spin on one O, one O atom nearby moves 2.7 Å, into the empty site, and then has 2 O at 1.45 Å.", "Formation energy, not settled: 9.25 eV with the Fermi level in mid-gap (7.49 eV at the valence-band top and 3.73 eV at the conduction-band bottom), under the conditions of growth that favour the defect most, with a chemical potential, counted from the element at 0 K, of −6.79 eV for Si, in equilibrium with O₂ gas at 1000 K and 1 bar. Under the conditions that favour it least, it costs 6.79 eV more.", "At a charge of −1 the defect can capture a hole from the valence-band top, which frees 3.59 eV. Its luminescence isn't settled, since its levels aren't, so these numbers are only for information. The atoms then move, by 5.1 amu^½ Å in mass-weighted distance, and give 0.95 eV to phonons, so the emission peaks at 2.64 eV. Of that relaxation, 0.45 eV is the correction for the cell's size, mostly for the ions' polarisation beyond it. The motion and its forces are only those within the cell. By the forces that set off that motion, the phonons' mean energy is 94 meV, and so the Huang–Rhys factor is 10. That makes the band 0.70 eV wide at half its height in the cold, and 0.72 eV at 300 K. The two states' parabolas cross 1.8 eV up, which is the classical barrier to capture without light. Any error in HSE06's gap passes into these energies.", "At a charge of +2, +1, 0, −2, −3 and −4 at least one starting structure didn't settle, or rearranged the whole cell, and is left out. At a charge of −2 or above, the vacancy's holes can bond the anions around it in many ways. So further starting structures brought those anions together, or moved one towards the empty site. The most promising new structures, if any, were also relaxed in r²SCAN, and count where it finds them clearly lower. A still lower one isn't ruled out.", "These further numbers aren't settled. States at a charge of −3 and −4 aren't counted, since the whole cell rearranged. If they are counted, then by r²SCAN's own states, at +2, +1, 0, −1, −2, −3 and −4, (−2/−3) lies 1.71 eV below the conduction-band bottom, and (−3/−4) lies 0.19 eV below the conduction-band bottom. A rearranged cell's energy may include the 0.20 eV that the perfect supercell gains too.", "The remaining notes are on the crystal's structure and ground state.", "The crystal lies 24 meV per atom above another structure of this formula, a measured one (COD 9005017) in space group P3_221."]}, "run_times": {"this_property": ["Our DFT code, r²SCAN single point (12 atoms, 75 k-points): 8 s on 4 vCPUs (AMD EPYC).", "Our DFT code, HSE06 single point (12 atoms, 48 k-points): 12 s on 16 vCPUs (AMD EPYC).", "Our DFT code, r²SCAN single point with band energies (12 atoms, 144 k-points, bands at 4 k-points): 10 s on 4 vCPUs (AMD EPYC).", "Our DFT code, r²SCAN DFPT Γ-point phonons, permittivity and Born charges with their ground state (12 atoms, 75 k-points, further k-points of its own for the field's response): 25 s on 16 vCPUs (AMD EPYC).", "pydefect, finite-size charge corrections, 42 runs: 2 to 4 s each on 4 vCPUs, summing to 1.7 min.", "Its runs, timed or not, include those on the perfect crystal, and any on an element, but not those behind its hull of competing phases."]}}